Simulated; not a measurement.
{"property": "adsorption energy beyond DFT", "adsorbate": "HfCl4", "adsorbate_name": "hafnium tetrachloride", "adsorbate_formula": "Cl4Hf", "surface": "bare cubic TaN(100), distorted", "series": ["Adsorption of compounds of Hf on bare cubic TaN(100), distorted, changing the ligands", "Adsorption of the compounds MCl4 on bare cubic TaN(100), distorted, changing the central atom M", "Adsorption of HfCl4 on the bare (100) faces of cubic nitrides and carbides, changing the compound"], "definition": "The energy of the slab with one adsorbate, less those of the relaxed clean slab and the free adsorbate, so that a negative one means binding. It has no zero-point, thermal or spin–orbit term.", "slab": "The slab was cut from the bulk crystal, with 3 atomic layers. The lowest is held at the bulk's places. The best arrangements from annealing with the learned potential PET-MAD-S were at most 0.01 eV lower in DFT. Its cell has 48 Ta and 48 N, and one adsorbate on one side, which is 0.65 per nm².", "structures": "A value beyond DFT is from single points on r²SCAN+rVV10's lattice and structures, and not at its own minimum. The structure with the adsorbate is the lowest found in which it stays whole, from poses that learned potentials proposed. Its Hf is bonded to 1 N of the surface; 4 of its Cl are each bonded to 1 Ta of the surface.", "methods": {"RPA": "Exact exchange and the RPA's correlation on PBEsol's orbitals, with PAW, cutoffs of 570 eV for the orbitals and 200 eV for the response, and the DFT code's own corrections for that cutoff and for the mesh. It takes the whole slab, without spin, in a cell 20 Å high, with a shifted 2×2 mesh, and the free adsorbate in a box. The slab has Fermi–Dirac smearing of 0.1 eV.", "the functionals": "Plane-wave PAW DFT, with a dipole correction and Gaussian smearing of 0.2 eV, extrapolated to none. r²SCAN+rVV10 relaxed the slabs at a cutoff of 570 eV with a Γ-centred 3×3 mesh. rev-vdW-DF2 and vdW-DF2 each relaxed the lowest structure and its references again, with no search of its own (so a looser form may be lower in it) and with the slab scaled to its own lattice, at 510 eV (570 for vdW-DF2). The free adsorbate is in a box, at Γ with 0.01 eV of smearing. The DFT code's cutoffs are the middle of a smooth edge, and its single points have its search for lower electronic states. The slab's runs have no spin."}, "known_errors": {"beyond DFT": "This sort of face and adsorbate is unchecked against measurements. In tests of convergence alone, a finer mesh or a higher response cutoff moved the RPA by 0.01 eV (1%) on average.", "the functionals": "Against 5 measured energies of small molecules on RuO₂, IrO₂ and TiN, r²SCAN+rVV10 failed our check. It missed them by 0.47 eV on average (41% of their mean), mostly binding too strongly. The other methods' errors in the energies were 31% in rev-vdW-DF2, 17% in vdW-DF2 and 36% in RPBE. None of those adsorbates had Cl or Hf. Against the RPA on its own structures, on Cu, Ru, Mo and TiN, r²SCAN+rVV10 bound molecules more strongly by 0.42 eV on average (44%, in 38 cases), and atoms and radicals by 0.45 eV (12%, in 17). rev-vdW-DF2 did so by 21% and 13%. In 70 random cases, two searches that were at least as thorough as this one differed by over 0.05 eV in five (by up to 1.2 eV, or about 50%), and in a sixth only one of them found a minimum with the molecule whole. So a lower structure is missed in a few per cent or more. In 25 cases, 1.3 to 2 times the area moved the energy by 0.02 eV on average (1%), and 0.19 at most. On ten metallic faces two more held layers moved CO's and O's energies by 0.06 eV on average (2%), and by 0.13 at most. "}, "notes": ["Real cubic TaN has vacancies. This perfect, thin slab distorts, which lifts one top N in four and lowers the energy by about 0.17 eV for each top Ta. That pattern is this cell's, not a measured one, and an adsorbate can change it.", "The energies here count from a higher, metastable form."], "adsorption_energy_eV": {"RPA": -3.85, "r²SCAN+rVV10": -4.23, "rev-vdW-DF2": -3.69, "vdW-DF2": -2.77}, "agreement": "All the methods agree on the sign.", "structure": {"about": "In Å, from the slab's nearest atom, with z along the outward normal.", "cell_ang": [[12.409, 0.0, 0.0], [0.0, 12.409, 0.0], [0.0, 0.0, 26.0]], "adsorbate": ["Hf -0.30 0.00 2.05", "Cl -2.03 1.71 2.47", "Cl 1.47 1.74 2.42", "Cl 1.47 -1.74 2.42", "Cl -2.03 -1.71 2.47"], "nearest_atoms_of_the_slab": ["N 0.00 0.00 0.00", "Ta -1.78 -1.45 -0.04", "Ta -1.78 1.45 -0.04", "Ta 1.40 -1.72 -0.15", "Ta 1.40 1.72 -0.15", "N 2.92 -3.20 0.01", "N 2.92 3.20 0.01", "N -3.35 -3.12 -0.08", "N -3.35 3.12 -0.08", "N -0.26 3.14 0.07", "N -0.26 -3.13 0.07", "N 2.95 0.00 -0.07", "N -3.45 0.00 -0.08"]}, "run_times": ["the RPA on PBEsol's orbitals, in the DFT code, 2 runs (96 to 101 atoms): 358 to 545 s each on one H200.", "the RPA on PBEsol's orbitals, for the free adsorbate, in the DFT code (5 atoms): 23 s on one H100."]}